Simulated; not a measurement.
{"formula": "Zr3Au2Al", "space_group": "Fd-3m", "property": "surface energy and work function", "of": {"face": "(1 1 1)", "terminations": ["3 Al, with Au at 0.98 Å beneath it as cut", "Au, with 3 Zr at 0.28 Å beneath it as cut"]}, "method": {"name": "r²SCAN on a slab", "program": "dft", "known_error": "In our r²SCAN tests, work functions were 0.2 eV too low on average and up to 0.7 (37 faces of 16 crystals), and five elements' mean surface energies within 21% of measurement; compounds' are untested."}, "notes": ["The surface stress is rough: in our test on one face of a metal, it went from 0.8 to 1.9 N/m with the mesh and the thickness.", "The slab's two sides differ, so its energy and stress are their means, and any pair of numbers is in the order of the terminations.", "The slab is bare and stoichiometric. A learned potential (PET-OMat) chose its cut and starting positions, from which r²SCAN relaxed it, with its middle held. A reconstruction may have been missed, and no other thickness was tried.", "The values leave out spin–orbit coupling."], "values": {"mean_surface_energy_J_per_m2": 1.77, "work_function_eV": [4.15, 4.22], "mean_tensile_surface_stress_averaged_over_directions_N_per_m": 1.0, "outer_atoms_move_out_from_slab_middle_A": [{"Al": -0.23}, {"Au": -0.02}]}, "structure": {"origin_choice": 2, "cell": {"a": 12.363}, "sites": [["Zr", "48f", 0.4271, 0.125, 0.125], ["Au", "32e", 0.2126, 0.2126, 0.2126], ["Al", "16c", 0, 0, 0]], "relaxed_in": "r²SCAN", "starting_structure": "a calculated one from the Materials Project", "slab": {"atoms": 48, "thickness_A": 14.3, "surface_cell": {"a": 8.74, "b": 8.74, "gamma": 120.0}}}, "ground_state": {"method": "r²SCAN", "program": "dft", "energy_above_hull_meV_per_atom": 70, "magnetic_order": "none"}, "notes_on_the_results": {"notes": ["The cut breaks 13.6 Au–Al (2.71 Å), 13.6 Zr–Al (3.09 Å), 9.1 Au–Au (3.06 Å), 9.1 Zr–Au (3.06 Å) and 9.1 Zr–Zr (3.22 Å) bonds per nm², for the two new faces together.", "Another cut of this face gives 1.8 J/m², as the mean of its two sides."]}, "run_times": {"this_property": ["The learned potential PET-OMat, first guess at the structure, which DFT may not use (24 atoms): 8 s on 4 vCPUs (Intel Xeon).", "The learned potential PET-OMat, screening and relaxations of candidate slabs, 4 runs: from 70 s (at most 112 atoms, 1 face) to 2.2 min (at most 112 atoms, 6 faces) on 16 vCPUs, summing to 6.5 min.", "r²SCAN relaxation in a fixed cell, 6 runs (cell with vacuum): from 72 s (48 atoms, 25 k-points, 7 steps) to 8.3 min (96 atoms, 15 k-points, 9 steps) on 16 vCPUs (AMD EPYC), summing to 21 min.", "r²SCAN single point, 11 runs: from 43 s (24 atoms, 490 k-points) to 4.5 min (96 atoms, 28 k-points, cell with vacuum) on 16 vCPUs (AMD EPYC), summing to 24 min.", "Together these used 14 vCPU-hours.", "These runs were for 6 cuts of its faces together."]}}